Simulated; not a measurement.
{"series": "the step Si–Si + H₂ → Si–H + H–Si, at the O vacancy of amorphous SiO₂ in a stack of monoclinic HfO₂(001) on amorphous SiO₂, by its depth at interface 1, monoclinic HfO₂(001) under amorphous SiO₂", "what_changes": "its depth, and with it the local bonds and strain, which differ from site to site", "about": "These values are gathered from the members' own records, and the series may have further members that aren't given here. A pair of members is compared in the methods that have both. The methods disagree on it if two put it in opposite orders, each by more than any stated margin, and it's otherwise too close to tell if one is within that margin. Signs are counted likewise. A percentage is null where the mean size is within the margin. Agreement between methods doesn't show that they're right.", "quantities": [{"quantity": "the reaction energy, in eV", "methods_and_checks": ["Plane-wave PAW DFT, with waves that fade out about a cutoff of 510 eV and end at 561, the one k-point (¼, ¼, ¼) and 0.01 eV of Gaussian smearing. A learned potential proposed each route, and r²SCAN and HSE06 each relaxed its ends and its elastic band, unless a member's note says otherwise. The other hybrids are single points on HSE06's path, and the other functionals on r²SCAN's. Each member has its own lowest route, so the partner atoms can differ, as well as what the series changes. A route has a start and an end. Each is this route's own local minimum, with the reactants or the products side by side, and their lowest form can lie well under it. A site alone was relaxed once from the clean stack's structure, with no search for lower forms. Against 10 measured activation energies of H₂'s reaction with dangling bonds and of the H's loss, with zero-point terms, HSE06 was 0.35 eV off on average (16% of their size). That missed our marks, but beat predicting no change between like cases. The others' mean misses were: HISS 0.36 eV (17%), r²SCAN 0.39 eV (18%). At the Si and Ge of a channel, its barriers counted from H₂ in the gas were on average 0.33 eV too low (21%), and its energies to free an H atom 0.48 eV too high (18%). Some of the measured barriers count from H₂ dissolved in the oxide, which could move that first error by 0.1 eV (6%) either way. Those are all in Si, SiGe, SiC or SiO₂, and no other material's, passivant's or step's energy was checked."], "members": [{"member": "at a depth of 2.2 Å (O211, which was bonded to four O)", "note": "In r²SCAN the program warned that an end may lie above its minimum, which would make the barrier from it too low. In r²SCAN an atom over 5 Å away moves by over 0.4 Å between the ends, so the energies may include a change in the stack itself. In r²SCAN the path dips at least 0.16 eV under its end on that side of the top, so the barrier from that dip is higher. The hybrids' values are single points on r²SCAN's path.", "HSE06": -0.53, "HISS": -0.66, "r²SCAN": -0.58, "r²SCAN+rVV10": -0.58, "RPBE": -0.3}, {"member": "at a depth of 6.0 Å (O257, which was bonded to four O)", "note": "In HSE06 and r²SCAN the program warned that an end may lie above its minimum, which would make the barrier from it too low. In HSE06 the path dips at least 0.09 eV under its start on that side of the top, so the barrier from that dip is higher. In r²SCAN the path dips at least 0.08 eV under its start on that side of the top, so the barrier from that dip is higher. In r²SCAN another route's start, with the reactants placed otherwise, lies 0.10 eV under this one's, so the barrier from there is that much higher.", "HSE06": -0.02, "HISS": -0.09, "r²SCAN": -0.1, "r²SCAN+rVV10": -0.11, "RPBE": 0.03}], "agreement": {"margin": 0.05, "all methods": {"on_each_member's_sign": {"agree": 1, "disagree": 0, "too_close_to_tell": 1}, "on_each_pair's_order": {"agree": 1, "disagree": 0}}, "HISS against HSE06": {"on_each_member's_sign": {"agree": 1, "disagree": 0, "too_close_to_tell": 1}, "on_each_pair's_order": {"agree": 1, "disagree": 0}, "mean_difference": -0.1, "mean_absolute_difference_as_percent_of_the_mean_size": 36.4, "mean_absolute_difference_in_changes_between_members_as_percent_of_their_mean_size": 11.8}, "r²SCAN against HSE06": {"on_each_member's_sign": {"agree": 1, "disagree": 0, "too_close_to_tell": 1}, "on_each_pair's_order": {"agree": 1, "disagree": 0}, "mean_difference": -0.065, "mean_absolute_difference_as_percent_of_the_mean_size": 23.6, "mean_absolute_difference_in_changes_between_members_as_percent_of_their_mean_size": 5.9}, "r²SCAN+rVV10 against HSE06": {"on_each_member's_sign": {"agree": 1, "disagree": 0, "too_close_to_tell": 1}, "on_each_pair's_order": {"agree": 1, "disagree": 0}, "mean_difference": -0.07, "mean_absolute_difference_as_percent_of_the_mean_size": 25.5, "mean_absolute_difference_in_changes_between_members_as_percent_of_their_mean_size": 7.8}, "RPBE against HSE06": {"on_each_member's_sign": {"agree": 1, "disagree": 0, "too_close_to_tell": 1}, "on_each_pair's_order": {"agree": 1, "disagree": 0}, "mean_difference": 0.14, "mean_absolute_difference_as_percent_of_the_mean_size": 50.9, "mean_absolute_difference_in_changes_between_members_as_percent_of_their_mean_size": 35.3}}}]}